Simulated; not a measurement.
{"material": "amorphous Sc₀.₇Ta₀.₃O₁.₈ on Si", "family": "amorphous insulators on silicon, germanium and other cubic channels", "design": {"channel": "Si", "host": "Sc", "guest": "Ta", "share": 0.3, "nitrogen": 0}, "what": "one periodic stack of amorphous Sc₀.₇Ta₀.₃O₁.₈ and Si(001), with two interfaces", "formula": "Sc28Ta12O88Si88", "method": "A stack is periodic, with two abrupt interfaces on Si(001), and has no native oxide, interlayer, hydrogen or fixed charge. The insulator has just enough extra anions to take the electrons of the faces' cut bonds. The insulator was melted and quenched between the faces by the learned potential PET-MAD, with every mass set to 25 u, under restraints that keep the channel whole, its back bonds free of anions, the anions apart and the film unpolarised. Then r²SCAN relaxed it for up to about eight steps at one k-point, with the channel's inner planes held, and lined up the two sides by the potentials at their atoms. The insulator's edges are medians over 6 cells of the glass alone, which PET-MAD quenched and r²SCAN relaxed. They are from PBE0 with 1/ε∞ of exact exchange, in one snapshot of PET-MAD's zero-point and 300 K vibrations. The channel's edges are HSE06's at r²SCAN's lattice, with the valence edge raised as spin–orbit coupling raises r²SCAN's. The code is our DFT code, but for the channel's lattice and spin–orbit shift and the glass's ε∞, which are VASP's.", "check_against_measurements": {"summary": "This method failed its check, against internal photoemission from one group on 12 channels and photoemission from seven groups on silicon. Between channels, a change in the insulator's conduction edge over the channel's valence edge was 0.68 eV off (root mean square), where 0.5 was allowed and predicting no change gives 0.70. A change of insulator was 0.69 eV off for electrons, against 0.64, and 0.87 for holes, against 0.92. Without silica, both were about twice as far off as predicting no change. Against internal photoemission, the conduction edges of insulators other than silica lay 0.5 eV too low on silicon, on average, and 0.5 eV too high on germanium. Barriers for holes were 0.7 eV too high on average, and Al₂O₃'s and HfO₂'s on silicon 0.9 to 2.3 eV too high. Nine of the alloy channels weren't compared, SiGe among them. The channel's gap, which the barrier for electrons subtracts, is unchecked, as are the density, the permittivity and the bonds.", "properties": {}}, "caveats": ["The potential feels no long-range field, and it sets where the ions near the interface end up, and so the interface's dipole. Melting eight pairs again in r²SCAN moved their mean barriers by up to 0.7 eV, and the standard errors leave that out.", "A stack has a gap if r²SCAN gives it over 0.3 eV at its one k-point. The others are averaged in, and the mean is unsound if they are the majority.", "By our own rule, a cell is partly crystallised if its cations' strongest Bragg peak is over half a perfect crystal's. Glassy ones have 0.15 to 0.4 of it, and some lie between.", "The hybrid's gaps of these glasses can miss those of real films by about 2 eV either way. Silica's is 9.9 eV against a measured 8.9 (Afanas'ev and Stesmans, 2000)."], "against_photoemission": "This very pair wasn't compared. In the check's Sc₂O₃ on Si, the insulator's conduction edge over the channel's valence edge is 0.33 eV below one group's measured value, and the barrier for holes is 0.51 eV above what follows from that group's gap of the insulator. This design may miss by another amount.", "this_stack": {"electron_barrier_ev": 0.713, "hole_barrier_ev": 4.019, "r2scan_gap_at_one_k_point_ev": 0.725}, "mean_of_all_stacks": {"electron_barrier_ev": 1.297, "hole_barrier_ev": 3.435, "percent_with_a_gap": 100.0}, "partly_crystallised": false, "strongest_bragg_peak_of_the_cations": 0.206, "mean_atom_of_the_channel_faces": {"bonds_to_insulator_anions": 2.0, "bonds_to_insulator_cations": 0.0, "bonds_along_the_face": 0.0, "share_with_under_four_bonds": 0.0}, "largest_force_left_ev_angstrom": 0.21, "quench_ps": 13.8, "structure_from_learned_potential": {"lattice_angstrom": [[10.88, 0.0, 0.0], [0.0, 10.88, 0.0], [0.0, 0.0, 31.061]], "sites_fractional": [["Si", 0.0176, 0.0248, 0.4455], ["Si", 0.2228, 0.2331, 0.4408], ["Si", 0.9715, 0.4866, 0.4458], ["Si", 0.261, 0.7752, 0.4388], ["Si", 0.4816, 0.9675, 0.4404], ["Si", 0.7633, 0.2796, 0.4409], ["Si", 0.5272, 0.5191, 0.44], ["Si", 0.7282, 0.7292, 0.4359], ["Si", 0.1178, 0.3798, 0.3987], ["Si", 0.3766, 0.1256, 0.3995], ["Si", 0.1216, 0.8838, 0.395], ["Si", 0.3724, 0.6239, 0.3984], ["Si", 0.6289, 0.3812, 0.3928], ["Si", 0.8711, 0.1272, 0.3999], ["Si", 0.6202, 0.8705, 0.3929], ["Si", 0.8739, 0.6217, 0.3942], ["Si", 0.9974, 0.2498, 0.353], ["Si", 0.2517, 0.0053, 0.3516], ["Si", 0.0002, 0.7515, 0.3516], ["Si", 0.2482, 0.4993, 0.3532], ["Si", 0.4994, 0.2499, 0.3525], ["Si", 0.7503, 0.001, 0.3527], ["Si", 0.4951, 0.745, 0.3504], ["Si", 0.7524, 0.5009, 0.3487], ["Si", 0.125, 0.125, 0.3065], ["Si", 0.375, 0.375, 0.3065], ["Si", 0.125, 0.625, 0.3065], ["Si", 0.375, 0.875, 0.3065], ["Si", 0.625, 0.125, 0.3065], ["Si", 0.875, 0.375, 0.3065], ["Si", 0.625, 0.625, 0.3065], ["Si", 0.875, 0.875, 0.3065], ["Si", 0.0, 0.0, 0.2627], ["Si", 0.25, 0.25, 0.2627], ["Si", 0.0, 0.5, 0.2627], ["Si", 0.25, 0.75, 0.2627], ["Si", 0.5, 0.0, 0.2627], ["Si", 0.75, 0.25, 0.2627], ["Si", 0.5, 0.5, 0.2627], ["Si", 0.75, 0.75, 0.2627], ["Si", 0.125, 0.375, 0.2189], ["Si", 0.375, 0.125, 0.2189], ["Si", 0.125, 0.875, 0.2189], ["Si", 0.375, 0.625, 0.2189], ["Si", 0.625, 0.375, 0.2189], ["Si", 0.875, 0.125, 0.2189], ["Si", 0.625, 0.875, 0.2189], ["Si", 0.875, 0.625, 0.2189], ["Si", 0.0, 0.25, 0.1751], ["Si", 0.25, 0.0, 0.1751], ["Si", 0.0, 0.75, 0.1751], ["Si", 0.25, 0.5, 0.1751], ["Si", 0.5, 0.25, 0.1751], ["Si", 0.75, 0.0, 0.1751], ["Si", 0.5, 0.75, 0.1751], ["Si", 0.75, 0.5, 0.1751], ["Si", 0.125, 0.125, 0.1313], ["Si", 0.375, 0.375, 0.1313], ["Si", 0.125, 0.625, 0.1313], ["Si", 0.375, 0.875, 0.1313], ["Si", 0.625, 0.125, 0.1313], ["Si", 0.875, 0.375, 0.1313], ["Si", 0.625, 0.625, 0.1313], ["Si", 0.875, 0.875, 0.1313], ["Si", 0.9969, 0.9998, 0.0869], ["Si", 0.2588, 0.2444, 0.0884], ["Si", 0.9924, 0.503, 0.0887], ["Si", 0.247, 0.7587, 0.0871], ["Si", 0.4979, 0.9997, 0.0826], ["Si", 0.7484, 0.2544, 0.0878], ["Si", 0.4953, 0.5047, 0.0875], ["Si", 0.7472, 0.7552, 0.0843], ["Si", 0.1283, 0.3752, 0.0523], ["Si", 0.3712, 0.1264, 0.0364], ["Si", 0.1152, 0.8728, 0.0414], ["Si", 0.3775, 0.6399, 0.0439], ["Si", 0.6199, 0.3784, 0.0447], ["Si", 0.8761, 0.1323, 0.0441], ["Si", 0.6236, 0.8768, 0.0347], ["Si", 0.8752, 0.6285, 0.0415], ["Si", 0.0325, 0.2383, 0.0059], ["Si", 0.215, 0.0153, 0.9957], ["Si", 0.0156, 0.7266, 0.9932], ["Si", 0.2234, 0.5262, 0.0117], ["Si", 0.518, 0.2468, 0.9951], ["Si", 0.731, 0.0404, 0.9978], ["Si", 0.5142, 0.7253, 0.9893], ["Si", 0.7267, 0.5205, 0.0015], ["Sc", 0.5252, 0.6728, 0.8811], ["Sc", 0.4953, 0.9016, 0.6901], ["O", 0.4636, 0.0793, 0.7146], ["O", 0.4039, 0.4931, 0.7939], ["O", 0.2204, 0.5195, 0.8882], ["O", 0.5597, 0.3621, 0.6399], ["O", 0.2366, 0.3329, 0.6985], ["O", 0.5542, 0.1508, 0.561], ["O", 0.4677, 0.7451, 0.9394], ["O", 0.2619, 0.2984, 0.4871], ["Sc", 0.9012, 0.3711, 0.919], ["Sc", 0.1517, 0.1005, 0.8991], ["O", 0.7173, 0.6194, 0.6278], ["Ta", 0.3214, 0.4109, 0.9167], ["O", 0.9662, 0.2422, 0.7751], ["O", 0.7775, 0.2389, 0.7174], ["Ta", 0.32, 0.0806, 0.8162], ["O", 0.1251, 0.62, 0.9898], ["O", 0.1645, 0.4155, 0.8085], ["O", 0.3618, 0.7876, 0.6513], ["O", 0.6691, 0.8593, 0.6882], ["Sc", 0.0263, 0.6228, 0.7512], ["O", 0.117, 0.1283, 0.9822], ["O", 0.9495, 0.4435, 0.8642], ["O", 0.6988, 0.1419, 0.6386], ["O", 0.9378, 0.0651, 0.6055], ["O", 0.9927, 0.5755, 0.6154], ["Ta", 0.2873, 0.6735, 0.699], ["O", 0.9643, 0.9665, 0.7678], ["O", 0.2306, 0.6801, 0.5734], ["O", 0.1755, 0.7366, 0.4786], ["Sc", 0.1166, 0.1005, 0.62], ["O", 0.8925, 0.5155, 0.7807], ["O", 0.1635, 0.1535, 0.8351], ["O", 0.1736, 0.9313, 0.5995], ["O", 0.3996, 0.7812, 0.7312], ["O", 0.7477, 0.275, 0.9], ["Sc", 0.8189, 0.4272, 0.7316], ["O", 0.9639, 0.1811, 0.8882], ["O", 0.4658, 0.4909, 0.8921], ["O", 0.3771, 0.2173, 0.6474], ["Ta", 0.3083, 0.1646, 0.7037], ["O", 0.9825, 0.765, 0.5465], ["O", 0.1056, 0.9172, 0.8713], ["O", 0.0043, 0.5586, 0.491], ["O", 0.8979, 0.7419, 0.724], ["Ta", 0.259, 0.3169, 0.5477], ["O", 0.1238, 0.1274, 0.4563], ["O", 0.9785, 0.9632, 0.4921], ["Sc", 0.8733, 0.2053, 0.6514], ["O", 0.9976, 0.3269, 0.967], ["O", 0.303, 0.9306, 0.7926], ["O", 0.3529, 0.7216, 0.8491], ["Sc", 0.9895, 0.7595, 0.4833], ["O", 0.4928, 0.319, 0.9491], ["O", 0.2187, 0.581, 0.7486], ["O", 0.1527, 0.4296, 0.5731], ["O", 0.8069, 0.7838, 0.4751], ["Ta", 0.6415, 0.984, 0.8271], ["Sc", 0.7223, 0.7488, 0.7521], ["Sc", 0.3904, 0.4112, 0.6671], ["O", 0.7299, 0.1013, 0.7836], ["O", 0.6951, 0.4117, 0.5608], ["Sc", 0.6273, 0.4163, 0.9117], ["O", 0.4156, 0.3462, 0.5671], ["O", 0.496, 0.443, 0.4831], ["O", 0.2523, 0.5431, 0.6574], ["Sc", 0.8802, 0.6544, 0.6583], ["O", 0.443, 0.5554, 0.7052], ["O", 0.1884, 0.0586, 0.6847], ["Ta", 0.5353, 0.1665, 0.62], ["O", 0.687, 0.5674, 0.875], ["O", 0.2396, 0.9611, 0.9475], ["O", 0.4279, 0.8692, 0.5588], ["O", 0.3308, 0.0244, 0.8742], ["O", 0.8718, 0.3776, 0.4562], ["O", 0.2105, 0.1715, 0.571], ["O", 0.6534, 0.3767, 0.774], ["Sc", 0.2796, 0.3933, 0.7606], ["Sc", 0.2662, 0.8588, 0.8923], ["O", 0.4616, 0.3331, 0.7276], ["O", 0.5011, 0.1064, 0.8071], ["Ta", 0.5439, 0.5059, 0.7556], ["Sc", 0.9799, 0.8596, 0.825], ["Sc", 0.2247, 0.5874, 0.8278], ["O", 0.5774, 0.6554, 0.7869], ["O", 0.3697, 0.8721, 0.453], ["Sc", 0.0709, 0.6014, 0.5576], ["O", 0.6178, 0.6152, 0.9846], ["O", 0.1362, 0.7602, 0.7031], ["Sc", 0.8437, 0.5838, 0.8377], ["O", 0.9652, 0.7718, 0.9492], ["O", 0.9096, 0.8348, 0.6464], ["Ta", 0.8766, 0.1159, 0.7515], ["O", 0.5546, 0.9976, 0.4841], ["O", 0.2885, 0.1954, 0.7656], ["O", 0.7401, 0.9262, 0.5745], ["O", 0.6234, 0.1406, 0.9861], ["Sc", 0.5765, 0.9654, 0.5443], ["O", 0.6024, 0.8948, 0.7725], ["O", 0.8234, 0.7554, 0.8113], ["O", 0.2482, 0.2608, 0.9066], ["Sc", 0.9983, 0.8859, 0.7014], ["Sc", 0.9196, 0.934, 0.5566], ["Ta", 0.3003, 0.8197, 0.594], ["Sc", 0.7634, 0.9473, 0.6397], ["Sc", 0.5742, 0.3251, 0.5221], ["O", 0.0449, 0.2631, 0.6442], ["Sc", 0.0838, 0.4439, 0.6483], ["O", 0.9761, 0.5112, 0.6995], ["O", 0.5619, 0.8476, 0.8519], ["O", 0.8224, 0.3883, 0.6489], ["Ta", 0.6947, 0.4546, 0.6177], ["O", 0.8197, 0.9821, 0.8501], ["O", 0.7655, 0.4565, 0.9554], ["Sc", 0.4478, 0.7983, 0.794], ["O", 0.799, 0.027, 0.9495], ["O", 0.6874, 0.2408, 0.4831], ["O", 0.6308, 0.0841, 0.8781], ["O", 0.625, 0.6293, 0.4529], ["Sc", 0.5876, 0.2089, 0.7525], ["O", 0.5071, 0.0023, 0.6312], ["O", 0.6969, 0.5657, 0.722], ["O", 0.2926, 0.4497, 0.9736], ["Sc", 0.0419, 0.3035, 0.8307], ["O", 0.0718, 0.6942, 0.8138], ["O", 0.9007, 0.0519, 0.6924], ["Ta", 0.799, 0.1043, 0.8959]]}, "structure_after_r2scan": {"lattice_angstrom": [[10.88, 0.0, 0.0], [0.0, 10.88, 0.0], [0.0, 0.0, 31.061]], "sites_fractional": [["Si", 0.018, 0.0204, 0.4431], ["Si", 0.2193, 0.2306, 0.4379], ["Si", 0.9713, 0.483, 0.4444], ["Si", 0.26, 0.7747, 0.4367], ["Si", 0.4786, 0.9675, 0.4398], ["Si", 0.7629, 0.2774, 0.4393], ["Si", 0.5272, 0.5177, 0.4378], ["Si", 0.7271, 0.7284, 0.4362], ["Si", 0.1163, 0.3791, 0.3974], ["Si", 0.3767, 0.126, 0.3991], ["Si", 0.1222, 0.8831, 0.3934], ["Si", 0.3719, 0.6232, 0.398], ["Si", 0.6293, 0.38, 0.392], ["Si", 0.8702, 0.1245, 0.3996], ["Si", 0.6197, 0.8709, 0.3936], ["Si", 0.8743, 0.6227, 0.3945], ["Si", 0.9958, 0.2481, 0.3523], ["Si", 0.2526, 0.0057, 0.3507], ["Si", 1.0, 0.7507, 0.351], ["Si", 0.2482, 0.4992, 0.3525], ["Si", 0.4996, 0.2497, 0.3518], ["Si", 0.7493, 0.9997, 0.3523], ["Si", 0.4953, 0.745, 0.3505], ["Si", 0.7527, 0.501, 0.3485], ["Si", 0.125, 0.125, 0.3065], ["Si", 0.375, 0.375, 0.3065], ["Si", 0.125, 0.625, 0.3065], ["Si", 0.375, 0.875, 0.3065], ["Si", 0.625, 0.125, 0.3065], ["Si", 0.875, 0.375, 0.3065], ["Si", 0.625, 0.625, 0.3065], ["Si", 0.875, 0.875, 0.3065], ["Si", 0.0, 0.0, 0.2627], ["Si", 0.25, 0.25, 0.2627], ["Si", 0.0, 0.5, 0.2627], ["Si", 0.25, 0.75, 0.2627], ["Si", 0.5, 0.0, 0.2627], ["Si", 0.75, 0.25, 0.2627], ["Si", 0.5, 0.5, 0.2627], ["Si", 0.75, 0.75, 0.2627], ["Si", 0.125, 0.375, 0.2189], ["Si", 0.375, 0.125, 0.2189], ["Si", 0.125, 0.875, 0.2189], ["Si", 0.375, 0.625, 0.2189], ["Si", 0.625, 0.375, 0.2189], ["Si", 0.875, 0.125, 0.2189], ["Si", 0.625, 0.875, 0.2189], ["Si", 0.875, 0.625, 0.2189], ["Si", 0.0, 0.25, 0.1751], ["Si", 0.25, 0.0, 0.1751], ["Si", 0.0, 0.75, 0.1751], ["Si", 0.25, 0.5, 0.1751], ["Si", 0.5, 0.25, 0.1751], ["Si", 0.75, 0.0, 0.1751], ["Si", 0.5, 0.75, 0.1751], ["Si", 0.75, 0.5, 0.1751], ["Si", 0.125, 0.125, 0.1313], ["Si", 0.375, 0.375, 0.1313], ["Si", 0.125, 0.625, 0.1313], ["Si", 0.375, 0.875, 0.1313], ["Si", 0.625, 0.125, 0.1313], ["Si", 0.875, 0.375, 0.1313], ["Si", 0.625, 0.625, 0.1313], ["Si", 0.875, 0.875, 0.1313], ["Si", 0.998, 0.9989, 0.0866], ["Si", 0.259, 0.2448, 0.0889], ["Si", 0.9916, 0.5022, 0.0884], ["Si", 0.2485, 0.7568, 0.0871], ["Si", 0.5004, 0.9975, 0.0831], ["Si", 0.7499, 0.2532, 0.0872], ["Si", 0.4963, 0.5033, 0.0876], ["Si", 0.7487, 0.7516, 0.0838], ["Si", 0.1281, 0.3736, 0.0525], ["Si", 0.3736, 0.1251, 0.038], ["Si", 0.1151, 0.8691, 0.0414], ["Si", 0.3772, 0.6354, 0.0434], ["Si", 0.6194, 0.3772, 0.0442], ["Si", 0.8773, 0.1305, 0.0427], ["Si", 0.6243, 0.8728, 0.0342], ["Si", 0.8735, 0.6241, 0.0394], ["Si", 0.0372, 0.2356, 0.0056], ["Si", 0.2202, 0.0128, 0.9993], ["Si", 0.016, 0.7246, 0.9927], ["Si", 0.2217, 0.5239, 0.0113], ["Si", 0.5213, 0.2394, 0.9966], ["Si", 0.7326, 0.0346, 0.9973], ["Si", 0.5129, 0.7214, 0.9893], ["Si", 0.7222, 0.5165, 0.9994], ["Sc", 0.5362, 0.6525, 0.885], ["Sc", 0.4973, 0.8749, 0.6914], ["O", 0.4613, 0.0521, 0.7178], ["O", 0.416, 0.4663, 0.7933], ["O", 0.231, 0.4996, 0.8876], ["O", 0.5698, 0.3375, 0.6392], ["O", 0.2448, 0.3096, 0.6994], ["O", 0.5616, 0.1352, 0.5657], ["O", 0.4579, 0.7471, 0.9394], ["O", 0.2589, 0.2982, 0.4839], ["Sc", 0.9033, 0.3535, 0.9206], ["Sc", 0.1655, 0.0826, 0.9054], ["O", 0.7284, 0.5934, 0.6282], ["Ta", 0.331, 0.3945, 0.919], ["O", 0.9569, 0.2181, 0.7906], ["O", 0.862, 0.2367, 0.7139], ["Ta", 0.3288, 0.0705, 0.8211], ["O", 0.1266, 0.6179, 0.9877], ["O", 0.1697, 0.3995, 0.8094], ["O", 0.3745, 0.7581, 0.6522], ["O", 0.6713, 0.8218, 0.6892], ["Sc", 0.0368, 0.6101, 0.7504], ["O", 0.1215, 0.1232, 0.9821], ["O", 0.9546, 0.4332, 0.8668], ["O", 0.7112, 0.1198, 0.6437], ["O", 0.9595, 0.045, 0.6043], ["O", 0.0036, 0.5689, 0.6151], ["Ta", 0.2955, 0.6483, 0.6997], ["O", 0.0005, 0.9578, 0.766], ["O", 0.2412, 0.6648, 0.5712], ["O", 0.1723, 0.7335, 0.4758], ["Sc", 0.1372, 0.0837, 0.6164], ["O", 0.8939, 0.5201, 0.7827], ["O", 0.1703, 0.1318, 0.8404], ["O", 0.2079, 0.9172, 0.6001], ["O", 0.4046, 0.7558, 0.7333], ["O", 0.7509, 0.2518, 0.8977], ["Sc", 0.8338, 0.4114, 0.7361], ["O", 0.9771, 0.1731, 0.8939], ["O", 0.4741, 0.4753, 0.8927], ["O", 0.3846, 0.1892, 0.6489], ["Ta", 0.3064, 0.1386, 0.7059], ["O", 0.9884, 0.7588, 0.5453], ["O", 0.1434, 0.8961, 0.8731], ["O", 0.0058, 0.5527, 0.4902], ["O", 0.9067, 0.7291, 0.7251], ["Ta", 0.2546, 0.3089, 0.5444], ["O", 0.1222, 0.1248, 0.4544], ["O", 0.9792, 0.9567, 0.4897], ["Sc", 0.8952, 0.1822, 0.65], ["O", 0.0119, 0.3292, 0.9665], ["O", 0.3359, 0.92, 0.7955], ["O", 0.3719, 0.7026, 0.8505], ["Sc", 0.9875, 0.7522, 0.481], ["O", 0.4944, 0.3082, 0.9493], ["O", 0.2265, 0.5576, 0.749], ["O", 0.1478, 0.4182, 0.5723], ["O", 0.8024, 0.7821, 0.4767], ["Ta", 0.7113, 0.9059, 0.8244], ["Sc", 0.7254, 0.7193, 0.7438], ["Sc", 0.3969, 0.3824, 0.6673], ["O", 0.7412, 0.0657, 0.7769], ["O", 0.6833, 0.4139, 0.5561], ["Sc", 0.6332, 0.3941, 0.9099], ["O", 0.4109, 0.3373, 0.5627], ["O", 0.4937, 0.4384, 0.4803], ["O", 0.2597, 0.5184, 0.6577], ["Sc", 0.8884, 0.636, 0.658], ["O", 0.4521, 0.5289, 0.7047], ["O", 0.1882, 0.0333, 0.6845], ["Ta", 0.5479, 0.1415, 0.6245], ["O", 0.698, 0.5484, 0.874], ["O", 0.2528, 0.9573, 0.9511], ["O", 0.4516, 0.8417, 0.5593], ["O", 0.3566, 0.0125, 0.878], ["O", 0.871, 0.3751, 0.4552], ["O", 0.214, 0.1582, 0.5651], ["O", 0.6669, 0.346, 0.7681], ["Sc", 0.285, 0.3675, 0.762], ["Sc", 0.3068, 0.8485, 0.9], ["O", 0.4642, 0.3046, 0.7283], ["O", 0.4799, 0.1501, 0.8108], ["Ta", 0.5524, 0.4775, 0.7539], ["Sc", 0.0254, 0.86, 0.8267], ["Sc", 0.2348, 0.5699, 0.8291], ["O", 0.5882, 0.6303, 0.7822], ["O", 0.3671, 0.872, 0.4524], ["Sc", 0.0755, 0.5953, 0.5557], ["O", 0.6169, 0.6124, 0.9778], ["O", 0.1443, 0.735, 0.7024], ["Sc", 0.8601, 0.5756, 0.8416], ["O", 0.9666, 0.7714, 0.9485], ["O", 0.915, 0.8156, 0.6466], ["Ta", 0.8951, 0.0993, 0.753], ["O", 0.5486, 0.999, 0.4845], ["O", 0.2704, 0.1684, 0.7653], ["O", 0.7474, 0.919, 0.5758], ["O", 0.6264, 0.1358, 0.9845], ["Sc", 0.5864, 0.9531, 0.5427], ["O", 0.6176, 0.8704, 0.7731], ["O", 0.822, 0.7675, 0.8141], ["O", 0.2583, 0.2448, 0.9083], ["Sc", 0.0103, 0.8722, 0.7001], ["Sc", 0.9218, 0.9254, 0.5541], ["Ta", 0.3216, 0.796, 0.5937], ["Sc", 0.7671, 0.925, 0.6424], ["Sc", 0.567, 0.3187, 0.519], ["O", 0.0667, 0.2432, 0.642], ["Sc", 0.088, 0.4269, 0.6444], ["O", 0.9793, 0.4947, 0.6991], ["O", 0.5939, 0.8071, 0.8525], ["O", 0.843, 0.3548, 0.6309], ["Ta", 0.7022, 0.432, 0.6136], ["O", 0.8802, 0.9674, 0.8517], ["O", 0.7627, 0.44, 0.9551], ["Sc", 0.4628, 0.7787, 0.7965], ["O", 0.7987, 0.0154, 0.9484], ["O", 0.6857, 0.2364, 0.4813], ["O", 0.6699, 0.0377, 0.8643], ["O", 0.6246, 0.6267, 0.4521], ["Sc", 0.5749, 0.177, 0.7596], ["O", 0.5224, 0.974, 0.6347], ["O", 0.7073, 0.5393, 0.7187], ["O", 0.2927, 0.4449, 0.9736], ["Sc", 0.0558, 0.2854, 0.8378], ["O", 0.0787, 0.68, 0.8138], ["O", 0.8949, 0.0195, 0.6931], ["Ta", 0.8147, 0.0863, 0.8942]]}, "definitions": "The barrier for holes is the channel's valence edge less the insulator's, and that for electrons is the insulator's conduction edge less the channel's. By our own rule, the glass's valence edge passes over one filled level for every 20 anions, which in oxides usually puts it 0.2 to 0.7 eV under the highest, and with nitrogen can put it further. Its conduction edge passes over up to as many empty levels that are spread over fewer than ten atoms.", "run_times": ["r²SCAN and HSE06 on the channel's crystal in our DFT code (8 atoms): 26 s on 16 vCPUs (Intel Xeon).", "melt, quench and vibrations of the glass with PET-MAD, 6 runs (101 atoms): 3,150 to 4,320 s each on 4 vCPUs (AMD EPYC).", "r²SCAN relaxation of the glass in our DFT code, 6 runs (101 atoms): 267 to 1,305 s each on 16 vCPUs (AMD EPYC, Intel Xeon).", "levels of the glass in our DFT code, once with HSE06 and twice with dielectric-dependent PBE0, 6 runs (101 atoms): 251 to 356 s each on 16 vCPUs (AMD EPYC).", "melt and quench of the insulator on the channel with PET-MAD, 10 runs (216 atoms): 497 to 1,253 s each on 16 vCPUs (AMD EPYC, Intel Xeon).", "r²SCAN relaxation of the stack in our DFT code, 10 runs (216 atoms): 117 to 337 s each on 16 vCPUs (AMD EPYC, Intel Xeon)."]}